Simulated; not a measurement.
{"series": "on Ge(111), with one H on each top Ge atom: TiL₄ binds at Ge–H and loses L as HL", "what_changes": "the ligand L", "about": "These values are gathered from the members' own records, and the series may have further members that aren't given here. A pair of members is compared in the methods that have both. The methods disagree on it if two put it in opposite orders, each by more than any stated margin, and it's otherwise too close to tell if one is within that margin. Signs are counted likewise. A percentage is null where the mean size is within the margin. Agreement between methods doesn't show that they're right.", "quantities": [{"quantity": "the reaction energy, in eV", "methods_and_checks": [{"for": ["Cl"], "about": "Plane-wave PAW DFT on slabs in the DFT code, with no zero-point terms. A learned potential proposed the structures, r²SCAN+rVV10 converged them, and any other method is a single point on those. This sort of step hasn't been checked against measurements. Where 17 of our saddles' energies from the gas were set against experiments, mostly for small molecules on silicon and metals, r²SCAN+rVV10 was off by 0.38 eV on average (70% of their mean size), and too low in 16. On the same structures the error was 0.30 eV (55%) in rev-vdW-DF2, 0.28 eV (51%) in RPBE. RPBE has no dispersion term, so can put a state that dispersion binds, as it does a large adsorbed molecule, far too high. The methods' agreement is therefore also counted without it. A value “on a cluster” is a hybrid's on the slab, corrected to the named method on a cluster that is cut from it, and so isn't independent of that hybrid's."}, {"for": ["NMe₂"], "about": "Plane-wave PAW DFT on slabs in the DFT code, with no zero-point terms. A learned potential proposed the structures, r²SCAN+rVV10 converged them, and any other method is a single point on those. This sort of step hasn't been checked against measurements. Where 17 of our saddles' energies from the gas were set against experiments, mostly for small molecules on silicon and metals, r²SCAN+rVV10 was off by 0.38 eV on average (70% of their mean size), and too low in 16. On the same structures the error was 0.30 eV (55%) in rev-vdW-DF2, 0.28 eV (51%) in RPBE. RPBE has no dispersion term, so can put a state that dispersion binds, as it does a large adsorbed molecule, far too high. The methods' agreement is therefore also counted without it."}], "members": [{"member": "Cl", "r²SCAN+rVV10": 0.87, "HSE06-D3(BJ)": 0.51, "rev-vdW-DF2": 0.82, "RPBE": 1.36, "ωB97M-V on a cluster": 0.59}, {"member": "NMe₂", "r²SCAN+rVV10": -0.33, "HSE06-D3(BJ)": -0.61, "rev-vdW-DF2": -0.34, "RPBE": 0.47, "ωB97M-V": -0.39}], "agreement": {"margin": 0.03, "all methods but RPBE and ωB97M-V on a cluster": {"on_each_member's_sign": {"agree": 2, "disagree": 0}, "on_each_pair's_order": {"agree": 1, "disagree": 0}}, "all methods": {"on_each_member's_sign": {"agree": 1, "disagree": 1}, "on_each_pair's_order": {"agree": 1, "disagree": 0}}, "HSE06-D3(BJ) against r²SCAN+rVV10": {"on_each_member's_sign": {"agree": 2, "disagree": 0}, "on_each_pair's_order": {"agree": 1, "disagree": 0}, "mean_difference": -0.32, "mean_absolute_difference_as_percent_of_the_mean_size": 53.3, "mean_absolute_difference_in_changes_between_members_as_percent_of_their_mean_size": 6.7}, "rev-vdW-DF2 against r²SCAN+rVV10": {"on_each_member's_sign": {"agree": 2, "disagree": 0}, "on_each_pair's_order": {"agree": 1, "disagree": 0}, "mean_difference": -0.03, "mean_absolute_difference_as_percent_of_the_mean_size": 5.0, "mean_absolute_difference_in_changes_between_members_as_percent_of_their_mean_size": 3.3}, "RPBE against r²SCAN+rVV10": {"on_each_member's_sign": {"agree": 1, "disagree": 1}, "on_each_pair's_order": {"agree": 1, "disagree": 0}, "mean_difference": 0.645, "mean_absolute_difference_as_percent_of_the_mean_size": 107.5, "mean_absolute_difference_in_changes_between_members_as_percent_of_their_mean_size": 25.8}}}]}